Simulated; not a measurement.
{"formula": "GdFeCl", "space_group": "P-3m1", "property": "band gap", "method": {"name": "HSE06, without phonons or spin–orbit coupling", "program": "dft", "known_error": "In our tests HSE06 left no gap in two magnets that are measured to have one of about 1 eV or more."}, "notes": ["The calculation keeps the crystal's symmetry, so it could miss a gap that needs orbitals or charges to order, or atoms to pair.", "The remaining notes are on the crystal's structure and ground state.", "Without a U, r²SCAN+rVV10 can turn an insulating oxide or halide with moments into a metal.", "r²SCAN+rVV10 can give a metal moments that are too large, or that the real one lacks, and can choose the wrong order."], "caution": "The crystal's structure or ground state is in some doubt; see the notes after the results.", "values": {"band_gap_eV": 0.0}, "structure": {"cell": {"a": 3.853, "c": 10.443}, "sites": [["Gd", "2c", 0, 0, 0.195], ["Fe", "2d", "1/3", "2/3", 0.0082], ["Cl", "2d", "1/3", "2/3", 0.6399]], "relaxed_in": "r²SCAN+rVV10", "starting_structure": "a calculated one, made by putting other elements into a structure from the Materials Project or the Crystallography Open Database and relaxing it with the learned potential PET-OMat"}, "ground_state": {"method": "r²SCAN+rVV10", "program": "dft", "energy_above_hull_meV_per_atom": 58, "band_gap_eV": 0.0, "magnetic_order": "ferrimagnetic", "kind_of_order_is_decided_in_this_method": false}, "notes_on_the_results": {"notes": ["It isn't counted as a half-metal in HSE06: the majority spin has a gap of 0.22 eV, but the Fermi level lies at or beyond its lower edge.", "The remaining notes are on the crystal's structure and ground state.", "The magnetic order is undecided, since the lowest states are too close to rank with confidence."]}, "run_times": {"this_property": ["HSE06 single point with band energies, 2 runs (6 atoms, 144 k-points, bands at 6 k-points, spin-polarised): 3.0 to 6.0 min each on 16 vCPUs (Intel Xeon).", "PBEsol+U single point, 4 runs (6 atoms, 36 k-points, spin-polarised): 8 to 39 s each on 4 vCPUs (Intel Xeon), summing to 78 s.", "PBEsol+U search for the lowest filling of the orbitals (6 atoms, 36 k-points, spin-polarised, light settings): 39 s on 4 vCPUs (Intel Xeon).", "Together these used 2.5 vCPU-hours."]}}